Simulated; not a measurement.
{"formula": "CuP4Se4I", "space_group": "Cmce", "property": "orbital make-up of the electronic states", "method": {"name": "r²SCAN+rVV10, with Löwdin's projections of the states", "program": "our DFT code", "known_error": "In our tests on 61 crystals, our DFT code and VASP agreed within 0.05 eV on a centre and 1 point on a share nine times in ten, but another choice of orbitals often changes a share by 10 to 60% of itself, and typically moves a centre by 0.1 eV, or by 0.3 for an early metal's d and 0.7 for a metal's p."}, "notes": ["Our DFT code projects the states on free atoms' orbitals, made orthogonal by Löwdin's method, and our own script averages over energy, so counts and shares are approximate.", "A shell's centre is the mean energy of the middle 80% of its filled states, over all its element's atoms, and its marks are the means around their 10% and 90% points. Its count includes its share of the bonds, so a formally empty shell has one too.", "Energies are from the valence-band top, and states are counted down to −12 eV, or −17 for P 3p, Se 4p and I 5p. A shell may have gaps between its marks, so its centre is a mean and needn't be a level. Weight in a distant band can pull a mark far out, and the centre too.", "The shares of the highest filled and the lowest empty state are means over any states that are degenerate with them. Those within 0.3 eV can differ, since a flatter band nearby can outweigh that state.", "The rest of the states lies in shells that aren't named, such as most elements' outer s, or in no orbital, as between the atoms. Most metals' empty p shells aren't projected on, so their neighbours' counts and shares take in part of that weight.", "These states are calculated without spin–orbit coupling, which would split I 5p and Se 4p.", "The remaining notes are on the crystal's structure and ground state.", "r²SCAN+rVV10 puts Cu's and Ag's filled d levels too high, so such a compound's gap is typically 0.6 to 1.1 eV too narrow, and can close."], "structure": {"cell": {"a": 14.77, "b": 11.986, "c": 12.325}, "sites": [["Cu", "8d", 0.0972, 0, 0], ["P", "16g", 0.1085, 0.1476, 0.2586], ["P", "16g", 0.1819, 0.0363, 0.1454], ["Se", "8e", 0.25, 0.4059, 0.25], ["Se", "8f", 0, 0.0226, 0.3102], ["Se", "16g", 0.2028, 0.1492, 0.4061], ["I", "8f", 0, 0.1817, 0.9781]], "relaxed_in": "r²SCAN+rVV10", "starting_structure": "a calculated one from the Materials Project"}, "values": {"filled_shells": {"Cu 3d": {"electrons_per_atom": 9.7, "centre_eV": -2.32, "lower_mark_eV": -3.7, "upper_mark_eV": -0.9}, "P 3p": {"electrons_per_atom": 3.2, "centre_eV": null, "lower_mark_eV": null, "upper_mark_eV": -1.4}, "Se 4p": {"electrons_per_atom": 4.2, "centre_eV": null, "lower_mark_eV": null, "upper_mark_eV": -1.0}, "I 5p": {"electrons_per_atom": 5.5, "centre_eV": -2.18, "lower_mark_eV": -4.0, "upper_mark_eV": -0.5}}, "shares_within_0.3_eV_of_the_valence_band_top_percent": {"I 5p": 37, "P 3p": 25, "Cu 3d": 23, "Se 4p": 10, "the rest": 4}, "shares_within_0.3_eV_of_the_conduction_band_bottom_percent": {"Se 4p": 40, "P 3p": 35, "I 5p": 2, "Cu 3d": 1, "the rest": 22}, "shares_of_the_highest_filled_state_percent": {"I 5p": 37, "P 3p": 34, "Cu 3d": 19, "Se 4p": 6, "the rest": 5}, "shares_of_the_lowest_empty_state_percent": {"Se 4p": 38, "P 3p": 37, "Cu 3d": 2, "I 5p": 1, "the rest": 23}}, "ground_state": {"method": "r²SCAN+rVV10", "program": "our DFT code", "energy_above_hull_meV_per_atom": 0, "magnetic_order": "none"}, "notes_on_the_results": {"notes": ["Part of P 3p lies far down, among the s bands, which pull its lower mark down to −11.6 eV, and can pull its centre too, which comes out at −4.70 eV, so neither is given as a value.", "Part of Se 4p lies far down, among the s bands, which pull its lower mark down to −7.6 eV, and can pull its centre too, which comes out at −3.19 eV, so neither is given as a value."]}, "run_times": {"this_property": ["Our DFT code, r²SCAN+rVV10 single point with density of states (40 atoms, 3×3×3 k-mesh, 180-point k-mesh for the density of states): 2.2 min on 16 vCPUs (AMD EPYC)."]}}